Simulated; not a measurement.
{"formula": "C12H16Cu2N8", "space_group": "Fdd2", "property": "Bader charges", "method": {"name": "r²SCAN+rVV10, with Bader's analysis of the density", "program": "our DFT code", "known_error": "In our tests on over 100 crystals, our DFT code's and VASP's mean charges of an element differed by 0.01 e in the median, and by about 0.3 e at most, in perchlorates, where our DFT code's match a calculation with all the electrons."}, "notes": ["Sites are numbered by element in the order of the structure's list, and are given only where an element's atoms differ by 0.05 e or more.", "A Bader charge is not an oxidation state: in a salt it's usually smaller, and in an alloy it also counts how the atoms share the space.", "Our own script averages the atoms' charges, and gives any maximum of the density on a bond between two like atoms of a non-metal or metalloid to those atoms.", "The remaining notes are on the crystal's structure and ground state.", "The gap in r²SCAN+rVV10 is typically 20 to 30% too narrow, by our tests."], "caution": "The crystal's structure or ground state is in some doubt; see the notes after the results.", "values": {"mean_charges_e": {"Cu": 0.75, "C": 0.54, "N": -1.12, "H": 0.06}, "charges_of_unlike_sites_e": {"C1": 1.07, "C2": 0.03, "C3": 0.03, "C4": 0.72, "C5": 0.32, "C6": 1.06, "N1": -0.77, "N2": -1.52, "N3": -1.3, "N4": -0.88, "H1": 0.0, "H2": 0.03, "H3": 0.14, "H4": 0.0, "H5": -0.01, "H6": 0.17, "H7": 0.08, "H8": 0.07}, "mean_basin_volumes_Å3": {"Cu": 14.3, "C": 9.4, "N": 14.0, "H": 6.3}}, "structure": {"cell": {"a": 15.59, "b": 24.764, "c": 7.588}, "sites": [["Cu", "16b", 0.0838, 0.1706, 0.012], ["C", "16b", 0.0033, 0.2553, 0.7886], ["C", "16b", 0.0149, 0.4233, 0.8045], ["C", "16b", 0.0391, 0.4814, 0.7633], ["C", "16b", 0.0626, 0.3915, 0.3266], ["C", "16b", 0.0905, 0.3858, 0.7791], ["C", "16b", 0.107, 0.2938, 0.9155], ["N", "16b", 0.0008, 0.3053, 0.7281], ["N", "16b", 0.0008, 0.3691, 0.375], ["N", "16b", 0.0678, 0.2462, 0.9036], ["N", "16b", 0.0676, 0.3296, 0.8112], ["H", "16b", 0.0075, 0.0795, 0.441], ["H", "16b", 0.0376, 0.0894, 0.218], ["H", "16b", 0.0416, 0.2756, 0.2498], ["H", "16b", 0.0707, 0.4833, 0.6345], ["H", "16b", 0.086, 0.4955, 0.8603], ["H", "16b", 0.0879, 0.0541, 0.7455], ["H", "16b", 0.1146, 0.389, 0.6444], ["H", "16b", 0.1076, 0.145, 0.6213]], "relaxed_in": "r²SCAN+rVV10", "starting_structure": "a measured one from the Crystallography Open Database"}, "ground_state": {"method": "r²SCAN+rVV10", "program": "our DFT code", "energy_above_hull_meV_per_atom": 201, "magnetic_order": "none"}, "notes_on_the_results": {"notes": ["The basins leave out 3% of the cell, where the density is under 0.001 electrons per bohr³.", "The remaining notes are on the crystal's structure and ground state.", "Its volume ends 6% smaller than in the measured structure from which it began."]}, "run_times": {"this_property": ["Our DFT code, r²SCAN+rVV10 single point with Bader charges (76 atoms, 75 k-points): 55 s on 16 vCPUs (AMD EPYC)."]}}